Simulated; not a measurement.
{"material": "MoSiGeN₄ (N–Ge–N–Mo–N–Si–N from the bottom) on MoSi₂N₄, antiparallel", "series": ["One layer on MoSi₂N₄, antiparallel, on a common lattice: the upper layer changes", "MoSiGeN₄ (N–Ge–N–Mo–N–Si–N from the bottom) on one layer, antiparallel, on a common lattice: the lower layer changes"], "method": "Plane-wave PAW DFT in VASP, with static nuclei and a dipole correction, for a free-standing stack. It's relaxed in r²SCAN+rVV10 at 550 eV and 15×15 k-points, and again in each of rev-vdW-DF2, optB86b-vdW and LDA, on that method's own lattice. The layers are strained to one lattice, at which their tensions cancel, so there is no moiré. HSE06-D3(BJ) gives single points on the r²SCAN+rVV10 structures, at 450 eV and 6×6 k-points. Levels are generalised Kohn–Sham ones, on the mesh and the lines of symmetry, or for HSE06 on its mesh and at the main method's edges and valleys. Spin–orbit coupling is left out unless it's named, and starts with spin were tried in r²SCAN+rVV10. Each layer's type of structure is assumed, and it may never have been made in that form. The whole upper layer is shifted along the cell's long diagonal, and at each shift only its mean place in the plane is held. Each stacking keeps its symmetry, which in the hollows is threefold. Barriers and stresses are read from a Fourier series through those energies and slopes. Real bilayers switch by moving their walls, so the barrier gives no coercive field. The FFT grids are set by hand, so that compared runs share them, and VASP warns wherever one is under its accurate size.", "definitions": "In the eclipsed stacking the facing anions lie over each other, and the hollow ones are a third and two thirds of the cell's long diagonal from it. A stacking's letters are its planes' sites from the bottom, with capitals for the anions and a space between layers. Two layers are parallel if the sites run the same way from the first plane of each to its second. The binding energy is against the layers alone on the same lattice, per area of one interface, and a spacing is between the facing planes of atoms. The potential's step is the electrostatic potential in the vacuum above less that below, and so is positive where the dipole points up. An electron's vacuum level is that much higher below than above. The polarisation is the dipole per area, which is ε₀ times the step. The moved electrons are those that cross the middle of a gap as the layers are put together.", "known_errors": ["Against measurements, r²SCAN+rVV10's mean absolute error, as a share of their mean, is 16% for the steps of BN's and four dichalcogenides' parallel stacks of 2 to 6 layers (chiefly Wang et al., arXiv:2108.07659, and Cao et al., arXiv:2407.20303; 14 values, mostly too low; 18% in changes between like cases, with 13 of 16 the right way; mark met); 2.8% for a BN bilayer's steps up to 1.7 GPa (arXiv:2609.30491; 5 values, mostly too high; 13% in changes between like cases, with 10 of 10 the right way; mark met); 6% for the splittings at K between the layers of WSe₂ (2 values; 36% in changes between like cases, with 1 of 1 the right way; mark met); 7% for bilayers' shear modes (10 values, mostly too low; 29% in changes between like cases, with 4 of 4 the right way; mark met); 6% for their breathing modes (7 values, mostly too low; 48% in changes between like cases, with 5 of 5 the right way; mark met); 51% for a shear wall's width in WS₂ (Weston et al., arXiv:1911.12664, who don't define it; 1 value, too high; mark missed); 0.3% for hexagonal layers' lattice constants, against their bulk crystals' (11 values, mostly too high; 2.2% in changes between like cases, with 53 of 53 the right way; mark met); 1.6% for the distances between layers' middles, against their bulk crystals' (13 values, mostly too high; 3.4% in changes between like cases, with 67 of 67 the right way; mark met). The marks are our own, and were set beforehand.", "Barriers and binding energies weren't checked against measurements. In an early sample of these bilayers, the bridge's energy differs from the RPA's by 6% (40 cases, and 30% at worst) in r²SCAN+rVV10, and by 77% (40 cases, mostly above, and 124% at worst) in HSE06-D3(BJ). Neither the RPA nor HSE06-D3(BJ) has its own spacings, on which that energy depends steeply.", "The LDA has no long-range dispersion. Its binding energies in an early sample of bilayers differ from r²SCAN+rVV10's by 34% (144 cases, mostly below, and 50% at worst).", "In an early sample, Quantum ESPRESSO differs from VASP by 7% (47 cases, mostly below, and at worst −9.9 against +1.9 mV) in the step, and 11% (56 cases, mostly below, and 18% at worst) in the bridge's energy. Each such percentage is the sum of the differences' sizes over the sum of the values'. A later case can differ by more than the sample's worst.", "A Janus layer's own step differs between the codes through Quantum ESPRESSO's potentials, which were made for PBE. In one MoSSe layer its step is 11% under VASP's with PseudoDojo's and 5% over with SG15's, while harder potentials move VASP's by under 2%.", "Band edges and gaps weren't checked against measurements. These methods' gaps, HSE06's included, are usually under a free layer's quasiparticle gap."], "layers_from_the_bottom": [{"layer": "MoSi₂N₄", "structure": "of MoSi₂N₄'s type", "r²SCAN+rVV10": {"own_lattice_constant_A": 2.891, "strain_percent": 0.85, "size_of_its_own_step_V": 0.0}}, {"layer": "MoSiGeN₄ (N–Ge–N–Mo–N–Si–N from the bottom)", "structure": "of MoSi₂N₄'s type", "r²SCAN+rVV10": {"own_lattice_constant_A": 2.942, "strain_percent": -0.91, "size_of_its_own_step_V": 0.579}}], "symmetry": "The two hollow stackings aren't related by symmetry, so they can differ in energy, and their dipoles needn't be opposite.", "lattice_constant_A": {"r²SCAN+rVV10": 2.915, "rev-vdW-DF2": 2.928, "optB86b-vdW": 2.927, "LDA": 2.902}, "binding_energy_in_the_lower_hollow_meV_per_A2": {"r²SCAN+rVV10": 29.21, "LDA": 11.97}, "stackings": {"first hollow": {"sites": "AbBcBbA BaAcAaB", "spacing_A": {"r²SCAN+rVV10": 2.841, "rev-vdW-DF2": 2.858, "optB86b-vdW": 2.846, "LDA": 2.799}, "potential's_step_mV": {"r²SCAN+rVV10": 640.3, "rev-vdW-DF2": 636.5, "optB86b-vdW": 632.9, "LDA": 644.3, "HSE06-D3(BJ)": 656.3}, "upward_force_left_on_the_upper_layer_eV_per_A_per_cell": {"HSE06-D3(BJ)": -0.072}, "electrons_moved_up_1e12_per_cm2": {"r²SCAN+rVV10": [-1.37]}, "shear_mode_of_rigid_layers_per_cm": {"r²SCAN+rVV10": 23.8, "rev-vdW-DF2": 22.2, "optB86b-vdW": 22.4, "LDA": 23.8}, "breathing_mode_of_rigid_layers_per_cm": {"r²SCAN+rVV10": 34.9, "rev-vdW-DF2": 32.5, "optB86b-vdW": 33.0, "LDA": 31.2}, "gap_eV": {"r²SCAN+rVV10": 1.056, "rev-vdW-DF2": 0.911, "rev-vdW-DF2 with spin–orbit coupling": 0.907, "optB86b-vdW": 0.92, "LDA": 0.891, "HSE06": 1.494}, "valence_and_conduction_edges_against_the_vacuum_above_eV": {"r²SCAN+rVV10": [-4.735, -3.679], "rev-vdW-DF2": [-4.853, -3.942], "rev-vdW-DF2 with spin–orbit coupling": [-4.854, -3.946], "optB86b-vdW": [-4.818, -3.899], "LDA": [-4.812, -3.921], "HSE06": [-5.12, -3.626]}, "their_places": {"r²SCAN+rVV10": ["Γ, with 98% and 2% on the layers from the bottom", "K, with 0% and 100% on the layers from the bottom"], "rev-vdW-DF2 with spin–orbit coupling": ["Γ, with 98% and 2% on the layers from the bottom", "K, with 0% and 100% on the layers from the bottom"], "HSE06": ["Γ, with 98% and 2% on the layers from the bottom", "K, with 0% and 100% on the layers from the bottom"]}}, "second hollow": {"sites": "AbBcBbA CbBaBbC", "energy_over_the_first_hollow_meV_per_cell": {"r²SCAN+rVV10": 38.65, "rev-vdW-DF2": 34.41, "optB86b-vdW": 34.67, "LDA": 38.41, "HSE06-D3(BJ)": 54.16}, "spacing_A": {"r²SCAN+rVV10": 3.033, "rev-vdW-DF2": 3.054, "optB86b-vdW": 3.039, "LDA": 3.098}, "potential's_step_mV": {"r²SCAN+rVV10": 559.4, "rev-vdW-DF2": 552.3, "optB86b-vdW": 546.5, "LDA": 545.0, "HSE06-D3(BJ)": 575.4}, "upward_force_left_on_the_upper_layer_eV_per_A_per_cell": {"HSE06-D3(BJ)": -0.055}, "electrons_moved_up_1e12_per_cm2": {"r²SCAN+rVV10": [0.6]}, "shear_mode_of_rigid_layers_per_cm": {"r²SCAN+rVV10": 10.8, "rev-vdW-DF2": 9.7, "optB86b-vdW": 10.1, "LDA": 7.5}, "breathing_mode_of_rigid_layers_per_cm": {"r²SCAN+rVV10": 30.5, "rev-vdW-DF2": 28.6, "optB86b-vdW": 29.3, "LDA": 22.9}, "gap_eV": {"r²SCAN+rVV10": 1.143, "rev-vdW-DF2": 1.002, "rev-vdW-DF2 with spin–orbit coupling": 0.998, "optB86b-vdW": 1.012, "LDA": 1.0, "HSE06": 1.581}, "valence_and_conduction_edges_against_the_vacuum_above_eV": {"r²SCAN+rVV10": [-4.822, -3.679], "rev-vdW-DF2": [-4.943, -3.942], "rev-vdW-DF2 with spin–orbit coupling": [-4.944, -3.946], "optB86b-vdW": [-4.911, -3.899], "LDA": [-4.921, -3.921], "HSE06": [-5.206, -3.625]}, "their_places": {"r²SCAN+rVV10": ["Γ, with 98% and 2% on the layers from the bottom", "K, with 0% and 100% on the layers from the bottom"], "rev-vdW-DF2 with spin–orbit coupling": ["Γ, with 98% and 2% on the layers from the bottom", "K, with 0% and 100% on the layers from the bottom"], "HSE06": ["Γ, with 99% and 1% on the layers from the bottom", "K, with 0% and 100% on the layers from the bottom"]}}, "bridge": {"sites": "midway between the hollows", "energy_over_the_first_hollow_meV_per_cell": {"r²SCAN+rVV10": 33.5, "LDA": 31.56, "HSE06-D3(BJ)": 46.1}, "spacing_A": {"r²SCAN+rVV10": 3.018, "LDA": 3.041}, "potential's_step_mV": {"r²SCAN+rVV10": 583.7, "LDA": 570.7, "HSE06-D3(BJ)": 600.1}, "upward_force_left_on_the_upper_layer_eV_per_A_per_cell": {"HSE06-D3(BJ)": -0.06}}, "eclipsed": {"sites": "AbBcBbA AcCbCcA", "energy_over_the_first_hollow_meV_per_cell": {"r²SCAN+rVV10": 84.51, "rev-vdW-DF2": 71.47, "optB86b-vdW": 74.15, "LDA": 62.33, "HSE06-D3(BJ)": 113.25}, "spacing_A": {"r²SCAN+rVV10": 3.416, "rev-vdW-DF2": 3.422, "optB86b-vdW": 3.403, "LDA": 3.552}, "potential's_step_mV": {"r²SCAN+rVV10": 570.9, "rev-vdW-DF2": 560.9, "optB86b-vdW": 555.3, "LDA": 556.1, "HSE06-D3(BJ)": 586.7}, "upward_force_left_on_the_upper_layer_eV_per_A_per_cell": {"HSE06-D3(BJ)": -0.056}}}, "sliding_between_the_hollows": {"change_in_the_step_from_the_first_to_the_second_mV": {"r²SCAN+rVV10": -80.8, "rev-vdW-DF2": -84.2, "optB86b-vdW": -86.3, "LDA": -99.3, "HSE06-D3(BJ)": -81.0}, "half_the_change_in_polarisation_pC_per_m": {"r²SCAN+rVV10": 0.358, "rev-vdW-DF2": 0.373, "optB86b-vdW": 0.382, "LDA": 0.44, "HSE06-D3(BJ)": 0.358}, "methods_agree_on_that_change's_sign": "yes", "methods_agree_on_the_lower_hollow": "yes", "barrier_from_the_lower_hollow_meV_per_cell": {"r²SCAN+rVV10": 39.91, "LDA": 38.74}, "barrier_from_the_lower_hollow_meV_per_A2": {"r²SCAN+rVV10": 5.422, "LDA": 5.313}, "barrier_from_the_higher_hollow_meV_per_cell": {"r²SCAN+rVV10": 1.26, "LDA": 0.34}, "largest_shear_stress_out_of_the_lower_hollow_MPa": {"r²SCAN+rVV10": 1163.0, "rev-vdW-DF2": 999.0, "optB86b-vdW": 1021.0, "LDA": 1116.0}}, "r²SCAN+rVV10_along_the_long_diagonal": {"shift_from_the_eclipsed_stacking_A": [0.0, 0.842, 1.683, 2.104, 2.525, 2.946, 3.366, 4.208], "energy_meV_per_cell": [84.51, 54.5, 0.0, 14.24, 33.5, 39.89, 38.65, 62.28], "spacing_A": [3.416, 3.154, 2.841, 2.905, 3.018, 3.045, 3.033, 3.216], "potential's_step_mV": [570.9, 583.2, 640.3, 619.7, 583.7, 565.6, 559.4, 568.5]}, "r²SCAN+rVV10_structure_in_the_first_hollow": {"cell_A": [[2.5248, -1.4577, 0.0], [2.5248, 1.4577, 0.0], [0.0, 0.0, 32.0]], "fractional_positions": {"N": "0.0000 0.0000 0.2353; 0.3333 0.3333 0.3047; 0.3333 0.3333 0.3822; 0.0000 0.0000 0.4514; 0.3333 0.3333 0.5402; 0.0000 0.0000 0.6180; 0.0000 0.0000 0.6953; 0.3333 0.3333 0.7648", "Si": "0.3333 0.3333 0.2504; 0.3333 0.3333 0.4364; 0.0000 0.0000 0.7496", "Mo": "0.6667 0.6667 0.3434; 0.6667 0.6667 0.6566", "Ge": "0.0000 0.0000 0.5602"}}, "run_times": ["r²SCAN+rVV10 relaxation in VASP, 15 runs (7 to 14 atoms): 112 to 1,058 s each on 16 vCPUs (AMD EPYC, Intel Xeon).", "r²SCAN+rVV10 relaxation in VASP, 6 runs (14 atoms): 608 to 1,129 s each on 32 vCPUs (AMD EPYC, Intel Xeon).", "r²SCAN+rVV10 single point and bands in VASP, 2 runs (14 atoms): 379 to 427 s each on 32 vCPUs (AMD EPYC).", "r²SCAN+rVV10 single points in VASP, 2 runs (14 atoms): 1,495 to 1,635 s each on 16 vCPUs (Intel Xeon).", "rev-vdW-DF2 relaxation in VASP, 6 runs (7 atoms): 80 to 372 s each on 8 vCPUs (AMD EPYC, Intel Xeon).", "rev-vdW-DF2 relaxation in VASP, 12 runs (7 to 14 atoms): 178 to 1,208 s each on 16 vCPUs (AMD EPYC, Intel Xeon).", "rev-vdW-DF2 single point and bands in VASP, 2 runs (14 atoms): 203 to 246 s each on 32 vCPUs (AMD EPYC).", "rev-vdW-DF2 single point and bands with spin–orbit coupling in VASP, 2 runs (14 atoms): 987 to 1,142 s each on 32 vCPUs (AMD EPYC).", "rev-vdW-DF2 single points in VASP, 2 runs (14 atoms): 541 to 583 s each on 16 vCPUs (Intel Xeon).", "optB86b-vdW relaxation in VASP, 6 runs (7 atoms): 83 to 383 s each on 8 vCPUs (AMD EPYC, Intel Xeon).", "optB86b-vdW relaxation in VASP, 12 runs (7 to 14 atoms): 184 to 939 s each on 16 vCPUs (AMD EPYC, Intel Xeon).", "optB86b-vdW single point and bands in VASP, 2 runs (14 atoms): 174 to 178 s each on 32 vCPUs (AMD EPYC).", "optB86b-vdW single points in VASP, 2 runs (14 atoms): 597 to 1,004 s each on 16 vCPUs (AMD EPYC, Intel Xeon).", "LDA relaxation in VASP, 6 runs (7 atoms): 63 to 186 s each on 8 vCPUs (AMD EPYC, Intel Xeon).", "LDA relaxation in VASP, 12 runs (7 to 14 atoms): 165 to 1,227 s each on 16 vCPUs (AMD EPYC, Intel Xeon).", "LDA single point and bands in VASP, 2 runs (14 atoms): 187 to 340 s each on 32 vCPUs (AMD EPYC, Intel Xeon).", "LDA single points in VASP, 2 runs (14 atoms): 608 to 691 s each on 16 vCPUs (AMD EPYC).", "HSE06-D3(BJ) single point in VASP, 4 runs (14 atoms): 870 to 1,658 s each on 32 vCPUs (AMD EPYC, Intel Xeon).", "r²SCAN+rVV10 single points with spin in VASP, 2 runs (14 atoms): 1,091 to 1,840 s each on 16 vCPUs (AMD EPYC).", "r²SCAN+rVV10 single points of the layers, together and alone, in VASP, 2 runs (14 atoms): 430 to 499 s each on 16 vCPUs (AMD EPYC)."]}